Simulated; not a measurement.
{"formula": "Zr2CoSi", "space_group": "P2_1/m", "property": "relaxed structure and formation energy", "method": {"name": "r²SCAN", "program": "dft", "known_error": "On magnetic metals in our tests, it missed measured formation enthalpies by 0.08 eV per atom and volumes by 2% on average. Its competing phases and elements may have used any of our builds. Put on one zero, their energies agreed within 0.13 meV per atom in nine of ten, but about one magnetic run in fifty ended in another state."}, "notes": ["A learned potential took the relaxation's first steps, and DFT finished it. No distortion of lower symmetry was looked for, except any that an order of spins or orbitals brings, so the crystal may be unstable against one.", "The hull is built from a list of measured and predicted phases of these elements, in the same method. Most of those were relaxed by a learned potential and then loosely by DFT, which in a few left the potential's cell as it was.", "In our tests the cohesive energies of 22 transition metals missed by 0.4 eV per atom on average, and a compound carries its elements' errors in proportion.", "The states at the Fermi level are averaged over about 0.1 eV.", "A label such as Zr1 counts that element's sites, in the structure's order.", "The formation energy is relative to ω-Zr (lower in r²SCAN than its usual form), ferromagnetic fcc Co (lower in r²SCAN than its usual form) and diamond Si.", "r²SCAN puts the magnetic metals Cr, Fe and Co too low in energy beside many of their compounds, so one that has been made can seem unstable, most of all where that element is among its competing phases. In our tests, the formation energies of CoSb, Co₂P, Zr₂Co, HfCo₂, FeGe, FeSi and Cr₃Si lay about 0.1 to 0.2 eV per atom above measured ones, but those of Pt's alloys with Cr or Fe (CrPt₃, FePt, FePt₃ and Fe₃Pt) lay about as far below.", "r²SCAN can give a metal moments that are too large, or that the real one lacks, and can choose the wrong order."], "structure": {"cell": {"a": 5.39, "b": 3.729, "c": 7.397, "beta": 110.65}, "sites": [["Zr", "2e", 0.211, 0.25, 0.4405], ["Zr", "2e", 0.2165, 0.25, 0.9132], ["Co", "2e", 0.6458, 0.25, 0.2884], ["Si", "2e", 0.6529, 0.25, 0.7892]], "relaxed_in": "r²SCAN", "before_relaxation": {"source": "a calculated one from the Alexandria database", "space_group": "P2_1/m", "cell": {"a": 5.412, "b": 3.719, "c": 7.433, "beta": 110.82}, "sites": [["Zr", "2e", 0.2107, 0.25, 0.4406], ["Zr", "2e", 0.2151, 0.25, 0.912], ["Co", "2e", 0.6433, 0.25, 0.2907], ["Si", "2e", 0.6561, 0.25, 0.7905]]}}, "values": {"formation_energy_eV_per_atom": -0.61, "energy_above_hull_meV_per_atom": 86, "cohesive_energy_eV_per_atom": 5.8, "band_gap_eV": 0.0, "states_at_fermi_level_per_eV_per_atom": 0.87, "unenhanced_sommerfeld_coefficient_mJ_per_K2_per_mol_of_atoms": 2.05, "density_g_per_cm3": 6.43, "volume_Å3_per_atom": 17.39, "magnetic_order": "antiferromagnetic", "kind_of_order_is_decided_in_this_method": true, "net_moment_μB_per_formula_unit": 0.0, "dimensions_of_bonding": 3, "is_polar": false, "nearest_neighbours_Å": {"Co–Si": 2.4, "Zr–Co": 2.65}, "neighbours": {"Zr1": "4 Co (2 at 2.65, 1 at 2.85 and 1 at 2.94 Å), 3 Si (2 at 2.79 and 1 at 2.83 Å) and 7 Zr at 3.29 to 3.49 Å", "Zr2": "3 Co (2 at 2.65 and 1 at 2.92 Å), 4 Si (2 at 2.78, 1 at 2.81 and 1 at 2.85 Å) and 7 Zr at 3.37 to 3.56 Å", "Co": "2 Si at 2.40 Å (102° apart) and 7 Zr at 2.65 to 2.94 Å", "Si": "2 Co at 2.40 Å (102° apart) and 7 Zr at 2.78 to 2.85 Å"}, "shortest_distances_of_other_pairs_Å": {"Co–Co": 3.73, "Si–Si": 3.73}, "lowest_mixture_of_other_formulas": [{"formula": "Zr3Si2", "space_group": "P4/mbm", "share_of_atoms": 0.417, "formation_energy_eV_per_atom": -0.928, "structure_is_from": "the Materials Project"}, {"formula": "ZrCo", "space_group": "Pm-3m", "share_of_atoms": 0.333, "formation_energy_eV_per_atom": -0.318, "structure_is_from": "the Materials Project"}, {"formula": "ZrCoSi", "space_group": "Pnma", "share_of_atoms": 0.25, "formation_energy_eV_per_atom": -0.814, "structure_is_from": "the Materials Project"}], "energy_above_that_mixture_meV_per_atom": 86}, "notes_on_the_results": {"notes": ["Another structure of this formula, one from OQMD in space group Pmc2_1, lies 16 meV per atom below the crystal. That structure has a formation energy of −0.626 eV per atom and 17.5 Å³ per atom, and is listed with 8 atoms in its primitive cell. On its own mesh of k-points, that structure's gap is zero in r²SCAN."]}, "run_times": {"relaxation_and_ground_state": ["The learned potential PET-OMat, first guess at the structure, which DFT may not use (8 atoms): 8 s on 4 vCPUs (AMD EPYC).", "r²SCAN single point, 6 runs (8 atoms): from 16 s (324 k-points, light settings) to 25 s (80 k-points, spin-polarised) on 4 vCPUs (Intel Xeon), summing to 2.0 min.", "r²SCAN single point, 15 runs: from 8 s (8 atoms, 324 k-points, spin-polarised, light settings) to 1.9 min (16 atoms, 352 k-points, spin-polarised) on 16 vCPUs, summing to 9.1 min.", "r²SCAN relaxation, 4 runs: from 13 s (8 atoms, 270 k-points, 7 steps) to 52 s (16 atoms, 135 k-points, spin-polarised, 5 steps) on 16 vCPUs (Intel Xeon), summing to 2.0 min.", "r²SCAN single point with band energies (16 atoms, 352 k-points, bands at 434 k-points, spin-polarised): 4.6 min on 16 vCPUs (Intel Xeon).", "Together these used 4.3 vCPU-hours."]}}